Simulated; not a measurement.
{"formula": "ZnSnN2", "space_group": "Pna2_1", "property": "orbital make-up of the electronic states", "method": {"name": "r²SCAN, with Löwdin's projections of the states", "program": "our DFT code", "known_error": "In our tests on 61 crystals, our DFT code and VASP agreed within 0.05 eV on a centre and 1 point on a share nine times in ten, but another choice of orbitals often changes a share by 10 to 60% of itself, and typically moves a centre by 0.1 eV, or by 0.3 for an early metal's d and 0.7 for a metal's p."}, "notes": ["Our DFT code projects the states on free atoms' orbitals, made orthogonal by Löwdin's method, and our own script averages over energy, so counts and shares are approximate.", "A shell's centre is the mean energy of the middle 80% of its filled states, over all its element's atoms, and its marks are the means around their 10% and 90% points. Its count includes its share of the bonds, so a formally empty shell has one too.", "What a shell has below the lowest energy that is counted, as in the 2s bands of N, O and F, is left out, so its count can be short.", "In our tests against measurement (in arXiv:1505.05245 and arXiv:2007.11150), r²SCAN put the d states of Zn and Cd 1.6 to 3.2 eV too high.", "Energies are from the valence-band top, and states are counted down to −12 eV, or −17 for Zn 3d and Sn 5s. A shell may have gaps between its marks, so its centre is a mean and needn't be a level. Weight in a distant band can pull a mark far out, and the centre too.", "The shares of the highest filled and the lowest empty state are means over any states that are degenerate with them. Those within 0.3 eV can differ, since a flatter band nearby can outweigh that state.", "These states are calculated without spin–orbit coupling, which would split Sn 5p."], "caution": "Some of these results are doubtful; see the notes after them.", "structure": {"cell": {"a": 5.847, "b": 6.733, "c": 5.474}, "sites": [["Zn", "4a", 0.0827, 0.125, 0], ["Sn", "4a", 0.088, 0.6249, 0.0004], ["N", "4a", 0.08, 0.1243, 0.3749], ["N", "4a", 0.0825, 0.6256, 0.3795]], "relaxed_in": "r²SCAN", "starting_structure": "a calculated one from the Materials Project"}, "values": {"filled_shells": {"Zn 3d": {"electrons_per_atom": 10.0, "centre_eV": -5.33, "lower_mark_eV": -6.0, "upper_mark_eV": -3.5}, "Sn 5s": {"electrons_per_atom": 1.0, "centre_eV": -8.6, "lower_mark_eV": -15.6, "upper_mark_eV": -4.2}, "Sn 5p": {"electrons_per_atom": 1.2, "centre_eV": -3.83, "lower_mark_eV": -6.3, "upper_mark_eV": -1.7}, "N 2p": {"electrons_per_atom": 4.5, "centre_eV": -2.94, "lower_mark_eV": -6.3, "upper_mark_eV": -0.8}}, "shares_within_0.3_eV_of_the_valence_band_top_percent": {"N 2p": 86, "Zn 3d": 10, "Sn 5p": 1, "the rest": 4}, "shares_within_0.3_eV_of_the_conduction_band_bottom_percent": {"Sn 5s": 23, "N 2p": 19, "Zn 3d": 1, "the rest": 57}, "shares_of_the_highest_filled_state_percent": {"N 2p": 87, "Zn 3d": 10, "the rest": 3}, "shares_of_the_lowest_empty_state_percent": {"Sn 5s": 26, "N 2p": 8, "the rest": 66}}, "ground_state": {"method": "r²SCAN", "program": "our DFT code", "energy_above_hull_meV_per_atom": 0, "magnetic_order": "none"}, "notes_on_the_results": {"notes": ["At the conduction-band bottom the band is so light that few k-points lie near it, so the shares within 0.3 eV of it may be off by 10 points.", "The rest of the states lies in shells that aren't named, such as most elements' outer s, or in no orbital, as between the atoms. At the conduction-band bottom it is so large that the named shells are a poor description. Most metals' empty p shells aren't projected on, so their neighbours' counts and shares take in part of that weight.", "The remaining notes are on the crystal's structure and ground state.", "At its size, the gap in r²SCAN is typically 20 to 40% too narrow, by our tests, and can be under half the real one."]}, "run_times": {"this_property": ["Our DFT code, r²SCAN single point with density of states (16 atoms, 150 k-points, 900-point k-mesh for the density of states): 41 s on 16 vCPUs (AMD EPYC)."]}}